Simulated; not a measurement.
{"property": "core-level binding energies and their shifts (XPS)", "surface": "bare Cu(100)", "species": "H2O (water), adsorbed whole. Its O is bonded to 1 Cu of the surface.", "structure_from": "r²SCAN+rVV10 in our DFT code relaxed it, after a search with a learned potential. It's the lowest structure found in which the adsorbate stays whole, and its reactions, which may lead lower, weren't searched for. In that functional it lies at -0.50 eV from the clean slab and the free adsorbate.", "series": ["Core levels after adsorption of the hydrides of C, N, O and F on bare Cu(100), changing the element", "Core levels after adsorption of water and the alcohols, ROH, on bare Cu(100), changing the group R", "Core levels after adsorption of OHx on bare Cu(100), changing the number of H", "Core levels after adsorption of oxidants on bare Cu(100), changing the oxidant", "Core levels after adsorption of H2O on bare Cu, changing the face"], "slab": "The slab was cut from the bulk crystal, with 4 atomic layers. The lowest 2 are held at the bulk's places. Here its cell has 64 Cu, O and 2 H in all, on 1.01 nm², which makes 0.99 of the added species per nm².", "definition": "A binding energy is the energy that takes one electron out of that atom's core shell, with the other electrons relaxed and the nuclei held, as in the main line of an X-ray photoelectron spectrum (XPS). It counts from the Fermi level. For a shift from a gas, the clean face's work function is added. A shift is this line less the other, so that a positive one is a higher binding energy. Its initial-state part is the change in the depth of the shell's Kohn–Sham level without a hole, and its final-state part is the rest, which is negative where the hole is better screened. Satellites, multiplets and vibrations are left out.", "method": "Plane-wave PAW DFT in VASP 6.6.1, in r²SCAN, RPBE and PBEsol, all on that one structure, with a cutoff of 450 eV, real-space projectors, Gaussian smearing of 0.15 eV, a shifted 4×4 mesh, and the Coulomb kernel cut off across the vacuum. The PAW files are Cu, O and H. Each energy is the difference of two self-consistent total energies, with and without the hole (ΔSCF). The hole is spherical and has no spin, and the rest of the core is frozen. The runs have no spin. The electron goes to the Fermi level. Our own classical correction, for a charge and its mirror image with the calculated dipole, takes out the repulsion of the hole's periodic images. Charges are Bader's, from critic2, and count the hole's own. They're only a rough guide to a shift, since a hole makes its atom's basin swell, and the border between two atoms of one element moves easily. So a species' gain of Bader electrons overstates what the hole draws from the slab, most of all where its atom is bonded to the surface. A bond here is a distance within about 0.4 Å of the sum of two covalent radii.", "scale": "The calculation gives only differences, so each functional is made to match one measured line of each element, which no shift depends on: O 1s at 539.9 eV in H2O gas (as given by Ozaki et al., 2016); Cu 2p3/2 at 932.7 eV from the Fermi level in copper (as given by the X-Ray Data Booklet).", "known_errors": "Our lab check was on faces of metals, clean and with atoms or small molecules. r²SCAN missed 19 measured shifts of the substrate's own top atoms by 0.07 eV on average, or 20% of their mean size (RPBE by 0.06 eV and PBEsol by 0.06 eV), and by 0.1 at most, and had the right sign in 15 of the 15 of 0.2 eV or more. It missed 34 binding energies by 0.20 eV on average, or 0.05% (RPBE by 0.26 eV and PBEsol by 0.27 eV), and by 0.7 at most. In a change of those from one species or surface to another it missed by 0.29 eV, or 23% of the changes' mean size. That met our own marks. On the molecules by which we chose the PAW files, r²SCAN's shifts differed on average from those of all-electron PySCF, whose whole core relaxes, by 0.03 eV for O (2%; 8 molecules; 0.05 eV in the final-state part alone) and 0.09 eV for Cu (16%; 3 molecules; 0.10 eV in the final-state part alone). In tests on Al, Cu or Ru, a line moved by 0.02 eV on average and 0.07 at most with the holes twice as far apart, at the same coverage (6 holes, in PBEsol); by 0.01 eV on average and 0.02 at most with a finer k-mesh (6 holes, in PBEsol); by 0.04 eV on average and 0.14 at most with a cutoff of 600 eV and exact projectors (6 holes, in r²SCAN). At the top of a tall species the holes' distance moved one by 0.11 eV. No thicker slab of a metal was tested. No shift of a surface species from a free molecule was checked against measurements, and such a one also has the error of the face's vacuum level. The lines are for this coverage, and include the field of the species in the other cells. In three PBEsol tests outside metals, a quarter of the coverage moved a line by 0.14 to 0.37 eV, or 14 to 27% of the species' change to the vacuum level. A line also depends on its structure: bonds 0.02 Å shorter moved one molecule's Hf 4f by 0.22 eV.", "substrate": {"about": "Its own lines are of a hole in a supercell of 64 atoms of the bulk crystal, at the slab's calculated lattice. The scales' crystals have lattices of their own, so even a pure metal's line can differ a little from the one that sets its scale.", "binding_energy_eV": {"Cu 2p3/2": {"r²SCAN": 932.8, "RPBE": 932.81, "PBEsol": 932.81}}, "clean_face's_work_function_eV": {"r²SCAN": 4.59, "RPBE": 4.37, "PBEsol": 4.68}, "work_function_with_the_species_in_r²SCAN_eV": 4.16}, "lines": [{"line": "O 1s", "atom": "O1", "which_is": "O in H2O, bonded to 2 H, and to Cu of the surface", "atoms_like_it_with_itself": 1, "bond_lengths_ang": {"H": [0.97, 0.97], "surface Cu": [2.18]}, "height_over_the_clean_face's_outermost_heavy_atom_ang": 2.3, "binding_energy_eV": {"r²SCAN": 533.38, "RPBE": 533.28, "PBEsol": 533.24}, "shifts": [{"from": "free H2O's O bonded to 2 H", "eV": {"r²SCAN": -1.93, "RPBE": -2.24, "PBEsol": -1.98}, "initial-state_part_in_r²SCAN_eV": 1.9, "final-state_part_in_r²SCAN_eV": -3.83}], "in_r²SCAN": {"bader_charge_without_and_with_the_hole_e": [-1.26, null], "species'_gain_of_bader_electrons_with_the_hole": 0.57, "correction_for_the_hole's_images_already_included_eV": -0.01}}, {"line": "Cu 2p3/2", "atom": "Cu2", "which_is": "surface Cu bonded to 8 Cu, and to O of the species", "atoms_like_it_with_itself": 1, "bond_lengths_ang": {"Cu": "2.53 to 2.56", "species O": [2.18]}, "height_over_the_clean_face's_outermost_heavy_atom_ang": 0.1, "binding_energy_eV": {"r²SCAN": 932.33, "RPBE": 932.33, "PBEsol": 932.33}, "shifts": [{"from": "the substrate's own line", "eV": {"r²SCAN": -0.47, "RPBE": -0.48, "PBEsol": -0.48}, "initial-state_part_in_r²SCAN_eV": -0.67, "final-state_part_in_r²SCAN_eV": 0.2}], "in_r²SCAN": {"bader_charge_without_and_with_the_hole_e": [0.16, 0.65], "correction_for_the_hole's_images_already_included_eV": 0.0}}], "agreement_of_the_functionals": {"shifts_whose_sign_they_agree_on": 2, "shifts_whose_sign_they_disagree_on": 0, "their_mean_span": "0.16 eV, or 13% of the shifts' mean size"}, "clean_face's_top_atoms'_binding_energies_in_r²SCAN_eV": ["Cu bonded to 8 Cu, 0.0 Å deep: 932.43", "Cu bonded to 12 Cu, 1.7 Å deep: 932.76"], "structure": {"about": "In Å, with z along the outward normal. The atoms with lines are numbered, and the rest of the species and the slab's nearest atoms follow.", "cell_ang": [[10.07, 0.0, 0.0], [0.0, 10.07, 0.0], [0.0, 0.0, 18.0]], "atoms": ["O1 0.00 0.00 0.00", "Cu2 -0.02 -0.25 -2.16", "H -0.75 0.58 0.20", "H 0.79 0.53 0.19", "Cu -1.26 -1.49 -3.98", "Cu 1.23 -1.49 -3.98", "Cu -1.26 1.01 -3.99", "Cu 1.23 1.01 -3.99", "Cu -0.01 -2.79 -2.26", "Cu -2.56 -0.24 -2.28", "Cu 2.53 -0.24 -2.28", "Cu -0.01 2.31 -2.28", "Cu 2.50 2.28 -2.27", "Cu -2.53 2.28 -2.27", "Cu -2.53 -2.76 -2.27", "Cu 2.50 -2.76 -2.27"]}, "run_times": ["the ground state of a slab in VASP, in PBEsol and then RPBE and then r²SCAN (67 atoms): 1,212 s on 16 vCPUs (Intel Xeon).", "a core hole of a slab in VASP, in PBEsol and then RPBE and then r²SCAN, 2 runs (67 atoms): 1,129 to 1,742 s each on 16 vCPUs (AMD EPYC)."]}